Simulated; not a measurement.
{"formula": "SrCuO2", "space_group": "P4/mmm", "property": "barrier to an atom's migration", "of": {"atom": "O", "mechanism": "interstitial", "path": "the easiest"}, "method": {"name": "r²SCAN in a supercell, on paths from nudged elastic bands in the learned potential PET-OMat", "program": "The DFT code, with UPET 0.3.1 and ASE 3.30 for the paths", "known_error": ""}, "notes": ["The barrier is the least energy, above the lowest form of one isolated interstitial, at which the hops that were found join into an endless path. The energy to make the interstitial, its binding to other defects, and zero-point motion are left out.", "The potential's own figures, the hops' lengths and the size corrections come from structures that the learned potential PET-OMat relaxed and DFT didn't. The potential was trained on PBE.", "Each energy has its own size correction, for the strain between the defect and its periodic copies, which the potential finds in a cell of 256 atoms.", "The limiting hop is that of DFT's path, and needn't be the one that sets the potential's own barrier.", "The search follows a limited number of forms and hops, and can miss a lower path.", "Fixed settings of the search for hops, unless a run says otherwise: BFGS relaxes the defect's forms to 0.015 eV/Å or for 150 steps, whichever comes first. Each hop is first relaxed halfway along, in up to 5 of the roomiest ways past the atoms in between. Only hops that may bear on a barrier, and a few more, get a band, by one of those ways. Another way gets one only if its middle lies below that band's top, so a lower way can be missed. A band starts with 5 to 9 images between its ends, and has springs of 1 eV/Å² and the improved tangent. FIRE moves it to 0.3 eV/Å or for 25 steps, and then, with its top image climbing and looser limits for the others, to 0.04 eV/Å or for 80 steps. A band that passes a resting place is split there. A top image that hasn't settled is then moved on its own, by BFGS. A hop is given up if its ends relax to other places, if over 0.12 eV/Å is left on its top image, or if an atom jumps over 2.2 Å between images. In a larger cell BFGS relaxes each form and saddle to 0.01 eV/Å or for 110 steps, with a saddle kept from moving along its unstable mode, or along its band if none is found. It counts as lost there if its fastest atom's distance to one of its 4 nearest neighbours changes by over 0.3 Å. Any band still running 120 minutes into the search is stopped, and so is any relaxation at 180 minutes.", "Fixed settings of the denser bands in PET-OMat: up to 12 hops that still have no saddle, and may decide the easiest path or the barrier that was asked for, get such bands from two starts, and keep the lower. Those have 7 to 35 images between their ends, whatever number the run has set, and springs of 5 eV/Å². FIRE moves them whole for up to 250 steps, and only then do their top images climb, by BFGS. They are given up 220 minutes into the search, and in this potential the search's other two limits on time are 180 minutes longer than usual.", "Fixed settings of DFT's correction of a hop: it takes up to 10 quasi-Newton steps, which start from the potential's force constants and move no atom over 0.2 Å. They end once the next is predicted to change the energy by under 0.02 eV, or 0.06 after the last that is allowed, and that change is added. A saddle whose first forces reach 0.15 eV/Å (rms) is also tested by a step off it, if any step is left.", "The remaining notes are on the crystal's structure and ground state.", "Without a U, r²SCAN can turn an insulating oxide or halide with moments into a metal.", "r²SCAN can give a metal moments that are too large, or that the real one lacks, and can choose the wrong order."], "caution": "Some of these results are doubtful; see the notes after them.", "structure": {"cell": {"a": 3.909, "c": 3.445}, "sites": [["Sr", "1a", 0, 0, 0], ["Cu", "1d", 0.5, 0.5, 0.5], ["O", "2e", 0, 0.5, 0.5]], "relaxed_in": "r²SCAN", "starting_structure": "a calculated one from the Open Quantum Materials Database"}, "values": {"barrier_eV": 1.34, "path_crosses_the_crystal": "along c", "hops_calculated_in_DFT": [{"between": "two like interstitial sites", "atoms_move_in_step": false, "atoms_move_by_Å": [2.6, 2.6], "saddle_above_the_lowest_form_eV": 1.34}, {"between": "two like interstitial sites", "atoms_move_in_step": false, "atoms_move_by_Å": [2.61, 2.6], "saddle_above_the_lowest_form_eV": 1.41}, {"between": "two like interstitial sites", "length_Å": 3.91, "direction": "along a", "saddle_above_the_lowest_form_eV": 1.6}], "neighbours_of_the_atom_that_moves_fastest_at_the_saddle": {"at_the_limiting_saddle": "1 Cu at 1.75 Å and 2 Sr at 2.31 Å", "nearest_other_atom_there": "Cu at 2.37 Å", "nearest_Cu_there_had_they_not_moved": "1.71 Å"}, "size_correction_in_the_barrier_eV": 0.0, "by_the_learned_potential_alone": {"barrier_eV": 1.43, "energies_along_the_limiting_hop_without_size_correction_eV": [0.0, 0.34, 1.1, 1.43, 1.19, 1.08, 1.19, 1.43, 1.12, 0.37, 0.0]}}, "ground_state": {"method": "r²SCAN", "program": "dft", "energy_above_hull_meV_per_atom": 9, "magnetic_order": "antiferromagnetic"}, "notes_on_the_results": {"notes": ["The supercell has 128 atoms and repeats every 11.1 Å, with the crystal's lattice held. The interstitial is neutral, since the crystal comes out as a metal. If the real one has a gap, its interstitial may be charged, and have another barrier.", "As the potential relaxes it, without DFT, the interstitial is at (0.50, 0.50, 0.00), with 2 Cu at 1.86 Å, 4 Sr at 2.63 Å and 8 O at 2.75 Å.", "For the interstitial, DFT's energy is that of a structure which the potential relaxed and DFT didn't, since DFT's forces on it were already small.", "In the potential, and before any correction for the cell's size, the limiting hop has a resting place on the way, 0.35 eV below the saddle.", "The supercell's net moment is 0.0 μB with the interstitial at rest, and 0.1 at the saddle. Each was started from one pattern of spins, and other states of the spins or orbitals, which weren't searched, could shift the barrier.", "On the potential's interstitial and saddle, r²SCAN found forces of 0.08 eV/Å (rms). Relaxing the saddle in r²SCAN moved atoms by up to 0.07 Å. That took 1 step for the saddle.", "Of 5 candidate hops, the potential has a finished band for 4. With no correction for the cell's size, it has the limiting hop's top at 1.43 eV. The lowest hop that this calculation left to the potential is one of 3.45 Å along c, with its top at 1.61 eV. Those with no finished band include one in which 2 atoms move, by 2.61 and 2.60 Å, whose roughly relaxed middle lies at 2.26 eV.", "Joining hops into one network in all three directions takes 1.41 eV, by a calculation that rests partly on structures which only the potential relaxed.", "To the potential this lattice is squeezed, with a mean pressure of 3.6 GPa, which can shift its own values. PET-OMat takes no spins as input, and learned mostly from parallel ones.", "In the supercell the potential has 1.44 eV for the saddle that limits its own easiest path, and on the same structures, with no atom moved, a second potential, MACE-MPA-0, has 1.46 eV.", "The remaining notes are on the crystal's structure and ground state.", "The crystal lies 9 meV per atom above another structure of this formula, one from the Materials Project in space group Cmcm."]}, "run_times": {"this_property": ["The learned potential PET-OMat, relaxations and nudged elastic bands for an interstitial's hops, then single points of the smaller cell in MACE-MPA-0 (129 atoms, at least 4 paths, minima and saddles relaxed again with 257 atoms): 2.8 h on 16 vCPUs (AMD EPYC).", "The learned potential PET-OMat, finite-difference Hessian to precondition DFT's steps, 4 runs (129 atoms): 1.9 to 2.8 min each on 4 vCPUs (AMD EPYC), summing to 9.8 min.", "r²SCAN single point, 7 runs (129 atoms, 36 k-points, spin-polarised): 5.0 to 15 min each on 16 vCPUs (AMD EPYC), summing to 54 min.", "Together these used 60 vCPU-hours."]}}